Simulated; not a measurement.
{"formula": "LaAlO3", "space_group": "R-3c", "property": "formation and cohesive energy", "units": {"formation energy": "eV per atom", "cohesive energy": "eV per atom"}, "notes": ["The measured volume is a single paper's, mostly at room temperature, and other papers' can differ from it by 1 or 2%.", "These energies are for 0 K, without zero-point motion, and without spin–orbit coupling unless their method names it.", "The starting structure is a measured one from the Crystallography Open Database, with 10 atoms in the primitive cell.", "A method without structure_from relaxed the crystal itself. Its time sums all of its runs on this crystal, with any search of magnetic orders. A method with structure_from starts from that ground state, whose runs its time leaves out, and so does one with relaxed_again_from, which then relaxes the crystal by its own method. Runs on elements and free atoms, which many crystals share, are mostly left out too. Machines differ, so like runs' times can differ severalfold. K-points are counted before symmetry."], "calculated": {"the local density approximation": [{"method": "LDA", "program": "our DFT code", "notes": ["Its PAW files were made for PBE, and in tests two programs' LDA formation energies typically differed by 0.01 eV per atom, and by 0.02 in oxides."], "values": {"formation energy": -3.711}, "volume_above_measured_percent": -3.3, "vCPU_hours": 0.019, "longest_run": "Our DFT code, LDA relaxation (10 atoms, 108 k-points, 7 steps): 4 s on 4 vCPUs (AMD EPYC)"}], "GGAs": [{"method": "BLYP", "program": "our DFT code", "values": {"formation energy": -3.404}, "volume_above_measured_percent": 6.0, "vCPU_hours": 0.021, "longest_run": "Our DFT code, BLYP relaxation (10 atoms, 108 k-points, 7 steps): 5 s on 4 vCPUs (AMD EPYC)"}, {"method": "PBE", "program": "our DFT code", "values": {"formation energy": -3.271}, "volume_above_measured_percent": 2.8, "vCPU_hours": 0.02, "longest_run": "Our DFT code, PBE relaxation (10 atoms, 108 k-points, 7 steps): 4 s on 4 vCPUs (AMD EPYC)"}, {"method": "PBEsol", "program": "our DFT code", "values": {"formation energy": -3.399}, "volume_above_measured_percent": -0.5, "vCPU_hours": 0.02, "longest_run": "Our DFT code, PBEsol relaxation (10 atoms, 108 k-points, 6 steps): 4 s on 4 vCPUs (AMD EPYC)"}, {"method": "revPBE", "program": "our DFT code", "values": {"formation energy": -3.09}, "volume_above_measured_percent": 4.7, "vCPU_hours": 0.02, "longest_run": "Our DFT code, revPBE relaxation (10 atoms, 108 k-points, 7 steps): 4 s on 4 vCPUs (AMD EPYC)"}, {"method": "RPBE", "program": "our DFT code", "values": {"formation energy": -3.066}, "volume_above_measured_percent": 5.5, "vCPU_hours": 0.021, "longest_run": "Our DFT code, RPBE relaxation (10 atoms, 108 k-points, 7 steps): 5 s on 4 vCPUs (AMD EPYC)"}], "GGAs with dispersion forces": [{"method": "BEEF-vdW", "program": "VASP 6.6.1", "values": {"formation energy": -3.33}, "volume_above_measured_percent": 3.5}, {"method": "optB86b-vdW", "program": "VASP 6.6.1", "values": {"formation energy": -3.547}, "volume_above_measured_percent": 0.9}, {"method": "optB88-vdW", "program": "VASP 6.6.1", "values": {"formation energy": -3.636}, "volume_above_measured_percent": 1.8}, {"method": "PBE+D3", "program": "our DFT code", "values": {"formation energy": -3.39}, "volume_above_measured_percent": 0.6, "vCPU_hours": 0.021, "longest_run": "Our DFT code, PBE+D3 relaxation (10 atoms, 108 k-points, 7 steps): 5 s on 4 vCPUs (AMD EPYC)"}, {"method": "rev-vdW-DF2", "program": "VASP 6.6.1", "values": {"formation energy": -3.532}, "volume_above_measured_percent": 1.1}, {"method": "revPBE+D3", "program": "our DFT code", "values": {"formation energy": -3.318}, "volume_above_measured_percent": 0.4, "vCPU_hours": 0.022, "longest_run": "Our DFT code, revPBE+D3 relaxation (10 atoms, 108 k-points, 6 steps): 4 s on 4 vCPUs (AMD EPYC)"}, {"method": "rVV10", "program": "VASP 6.6.1", "values": {"formation energy": -3.514}, "volume_above_measured_percent": 4.1}, {"method": "vdW-DF-cx", "program": "VASP 6.6.1", "values": {"formation energy": -3.5}, "volume_above_measured_percent": 0.1}, {"method": "vdW-DF2", "program": "VASP 6.6.1", "values": {"formation energy": -3.627}, "volume_above_measured_percent": 7.6}, {"method": "vdW-DF3-opt2", "program": "VASP 6.6.1", "values": {"formation energy": -3.572}, "volume_above_measured_percent": 0.6}], "meta-GGAs": [{"method": "LAK", "program": "VASP 6.6.1", "values": {"formation energy": -3.573}, "volume_above_measured_percent": 2.7, "notes_on_the_results": {"notes": ["Its formation energy is from double hcp La (space group P6_3/mmc, antiferromagnetic in LAK, unlike the real metal), fcc Al (space group Fm-3m) and O₂ molecules."]}}, {"method": "MS2", "program": "VASP 6.6.1", "values": {"formation energy": -3.446}, "volume_above_measured_percent": -0.4}, {"method": "revTPSS", "program": "VASP 6.6.1", "notes": ["In our tests this functional took one or more elements, which it isn't run on, to energies that seem too low by over 0.1 eV per atom. A compound could do the same."], "values": {"formation energy": -3.41}, "volume_above_measured_percent": 0.4}, {"method": "r²SCAN", "program": "our DFT code", "values": {"formation energy": -3.617, "cohesive energy": 6.83}, "volume_above_measured_percent": 0.5, "vCPU_hours": 0.052, "longest_run": "Our DFT code, r²SCAN single point with band energies (10 atoms, 108 k-points, bands at 66 k-points): 14 s on 4 vCPUs (Intel Xeon)"}, {"method": "r²SCAN", "program": "VASP 6.6.1", "values": {"formation energy": -3.633, "cohesive energy": 6.82}, "volume_above_measured_percent": 0.4}, {"method": "r²SCAN+D3", "program": "our DFT code", "values": {"formation energy": -3.676}, "volume_above_measured_percent": -0.5, "vCPU_hours": 0.046, "longest_run": "Our DFT code, r²SCAN+D3 relaxation (10 atoms, 7×7×7 k-mesh, 2 steps): 6 s on 16 vCPUs (Intel Xeon)"}, {"method": "r²SCAN+D4", "program": "our DFT code", "values": {"formation energy": -3.68}, "volume_above_measured_percent": -0.2, "vCPU_hours": 0.024, "longest_run": "Our DFT code, r²SCAN+D4 relaxation (10 atoms, 108 k-points, 6 steps): 6 s on 4 vCPUs (AMD EPYC)"}, {"method": "r²SCAN+rVV10", "program": "our DFT code", "values": {"formation energy": -3.695, "cohesive energy": 7.0}, "volume_above_measured_percent": -0.3, "vCPU_hours": 0.073, "longest_run": "Our DFT code, r²SCAN+rVV10 relaxation (10 atoms, 108 k-points, 6 steps): 23 s on 4 vCPUs (AMD EPYC 7R43)"}, {"method": "SCAN", "program": "VASP 6.6.1", "values": {"formation energy": -3.668}, "volume_above_measured_percent": 0.2}], "hybrid functionals": [{"method": "B3LYP", "program": "our DFT code", "values": {"formation energy": -3.606}, "volume_above_measured_percent": 2.8, "vCPU_hours": 0.12, "longest_run": "Our DFT code, r²SCAN single point (10 atoms, 108 k-points, spin-polarised): 11 s on 4 vCPUs (Intel Xeon)"}, {"method": "HSE06", "program": "our DFT code", "values": {"formation energy": -3.442}, "volume_above_measured_percent": -0.1, "vCPU_hours": 0.14, "longest_run": "Our DFT code, r²SCAN single point (10 atoms, 108 k-points, spin-polarised): 11 s on 4 vCPUs (Intel Xeon)"}, {"method": "HSE06+D3", "program": "our DFT code", "values": {"formation energy": -3.583}, "volume_above_measured_percent": -2.9, "vCPU_hours": 0.14, "longest_run": "Our DFT code, r²SCAN+rVV10 relaxation (10 atoms, 108 k-points, 6 steps): 23 s on 4 vCPUs (AMD EPYC 7R43)"}, {"method": "HSEsol", "program": "our DFT code", "values": {"formation energy": -3.564}, "volume_above_measured_percent": -2.3, "vCPU_hours": 0.38, "longest_run": "Our DFT code, HSEsol relaxation (10 atoms, 3×3×3 k-mesh, 6 steps): 61 s on 16 vCPUs (Intel Xeon)"}, {"method": "PBE0", "program": "our DFT code", "values": {"formation energy": -3.474}, "volume_above_measured_percent": -0.1, "vCPU_hours": 0.19, "longest_run": "Our DFT code, PBE0 relaxation (10 atoms, 3×3×3 k-mesh, 5 steps): 23 s on 16 vCPUs (Intel Xeon)"}, {"method": "r²SCAN0", "program": "our DFT code", "values": {"formation energy": -3.706}, "volume_above_measured_percent": -1.2, "vCPU_hours": 0.19, "longest_run": "Our DFT code, r²SCAN0 relaxation (10 atoms, 3×3×3 k-mesh, 5 steps): 25 s on 16 vCPUs (Intel Xeon)"}, {"method": "r²SCANh", "program": "our DFT code", "values": {"formation energy": -3.653}, "volume_above_measured_percent": -0.2, "vCPU_hours": 0.12, "longest_run": "Our DFT code, r²SCAN single point (10 atoms, 108 k-points, spin-polarised): 11 s on 4 vCPUs (Intel Xeon)"}]}, "without_a_value": [{"methods": ["AM05 in VASP"], "why": "It ran, and gave no value of this that we count. Its report says: Elemental O couldn't be calculated in AM05, so there is no formation energy."}, {"methods": ["OFR2 in VASP"], "why": "Our set-up doesn't run it."}]}